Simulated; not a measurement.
{"formula": "Cs3Ho2Br9", "space_group": "R-3c", "property": "electric field gradients and quadrupole couplings", "method": {"name": "r²SCAN+rVV10", "program": "our DFT code", "known_error": "In our tests on 74 crystals, 83 quadrupole couplings of various elements lay typically 10% from the measured ones, and within 25% four times in five, though small ones can be far off."}, "notes": ["The gradients are for atoms at rest. Vzz is the tensor's principal value of largest size. A coupling is the size of eQVzz/h, for the isotope's tabulated quadrupole moment Q (Stone, IAEA, INDC(NDS)-0833, 2021). A site's number counts its element's sites in the structure's order.", "Any hyperfine field from the 4f moments of Ho is left out.", "The remaining notes are on the crystal's structure and ground state.", "Ho is calculated as trivalent, with its 4f electrons held in the core, so their moment and levels are left out. Its PAW file is pslibrary's, regenerated with an added f projector that was set by agreement with VASP.", "The gap in r²SCAN+rVV10 is usually too narrow, but the 4f levels that are left out, above all Pr's and Tb's, can really lie inside a wide gap, and make the real one narrower still."], "values": {"sites": {"Cs": {"Vzz_1e21_V_per_m2": -1.52, "asymmetry": 0.36, "isotope": "133Cs", "quadrupole_coupling_size_MHz": 0.126, "highest_NQR_line_MHz": 0.027}, "Ho": {"Vzz_1e21_V_per_m2": null}, "Br1": {"Vzz_1e21_V_per_m2": -9.68, "asymmetry": 0.2, "Vzz_axis": "at right angles to c", "isotope": "79Br", "quadrupole_coupling_size_MHz": 72.3, "highest_NQR_line_MHz": 36.4}, "Br2": {"Vzz_1e21_V_per_m2": 6.54, "asymmetry": 0.58, "Vzz_axis": "towards a neighbouring Ho", "isotope": "79Br", "quadrupole_coupling_size_MHz": 48.8, "highest_NQR_line_MHz": 25.7}}}, "structure": {"cell": {"a": 13.473, "c": 19.093}, "sites": [["Cs", "18e", 0.3381, 0, 0.25], ["Ho", "12c", 0, 0, 0.1496], ["Br", "18e", 0.8411, 0, 0.25], ["Br", "36f", 0.0061, 0.1794, 0.4154]], "relaxed_in": "r²SCAN+rVV10", "starting_structure": "a measured one from the Crystallography Open Database"}, "ground_state": {"method": "r²SCAN+rVV10", "program": "our DFT code", "energy_above_hull_meV_per_atom": 0, "magnetic_order_without_4f_moments": "none"}, "notes_on_the_results": {"notes": ["In 10²¹ V/m², Vzz comes out as +4.57 (asymmetry 0.00) at Ho. That isn't given as a value, since the 4f electrons are frozen as a round shell, which leaves out their own gradient.", "By Löwdin's projections, Br1's p orbital along the axis of Vzz holds 1.85 electrons, and the two across it 1.77 each on average; Br2's p orbital along the axis of Vzz holds 1.75 electrons, and the two across it 1.82 each on average. These counts move charge from anions to cations, so they compare only between sites with like neighbours, and to about 0.03 electron. In our tests an imbalance of under 0.2 electron followed the gradient poorly."]}, "run_times": {"this_property": ["Our DFT code, r²SCAN+rVV10 single point with electric field gradients (28 atoms, 50 k-points): 16 s on 16 vCPUs (AMD EPYC).", "Our DFT code, r²SCAN+rVV10 single point (28 atoms, 50 k-points): 32 s on 16 vCPUs (AMD EPYC).", "Together these used 13 vCPU-minutes."]}}